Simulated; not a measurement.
{"formula": "LiCuNp2O2Se2", "space_group": "P-4m2", "property": "relaxed structure and formation energy", "method": {"name": "r²SCAN", "program": "dft", "known_error": "On compounds of Pa to Cm in our tests, with or without rVV10, it missed over 50 measured formation enthalpies by 0.07 to 0.08 eV per atom and 147 volumes by 2.2% on average."}, "notes": ["A learned potential took the relaxation's first steps, and DFT finished it. No distortion of lower symmetry was looked for, except any that an order of spins or orbitals brings, so the crystal may be unstable against one.", "The values with spin–orbit coupling rest on a further run, with no atom moved and the spins started along c. All the others leave it out. With Pa to Cm we haven't tested the coupling's effect on the formation energy against measurement, and it can differ much between functionals and between programs.", "The hull is built from a list of measured and predicted phases of these elements, in the same method. Most of those were relaxed by a learned potential and then loosely by DFT, which in a few left the potential's cell as it was.", "In our tests the cohesive energies of 22 transition metals missed by 0.4 eV per atom on average, and a compound carries its elements' errors in proportion.", "In our tests the cohesive energies of Th to Cm missed by up to 1 eV per atom.", "A label such as O1 counts that element's sites, in the structure's order.", "Our list of phases has no other structure of this formula, so none was compared.", "A partly filled 5f shell has several states in r²SCAN, and a calculation can end in one that is up to 0.1 eV per atom above the lowest, with another gap and another ranking of the magnetic orders.", "The moments on neptunium are the spins alone, without the orbital moment, which opposes the spin and is usually as large or larger. The real moments on neptunium, and their order, may be quite different, or they may vanish.", "Neptunium has no stable isotope, so this crystal is radioactive.", "r²SCAN can choose the wrong magnetic order, or give one to a crystal that really has none."], "structure": {"cell": {"a": 3.973, "c": 8.763}, "sites": [["Li", "1a", 0, 0, 0], ["Cu", "1b", 0.5, 0.5, 0], ["Np", "2g", 0, 0.5, 0.3574], ["O", "1c", 0.5, 0.5, 0.5], ["O", "1d", 0, 0, 0.5], ["Se", "2g", 0, 0.5, 0.8275]], "relaxed_in": "r²SCAN", "before_relaxation": {"source": "a calculated one from the Open Quantum Materials Database", "space_group": "P-4m2", "cell": {"a": 4.022, "c": 8.825}, "sites": [["Li", "1a", 0, 0, 0], ["Cu", "1b", 0.5, 0.5, 0], ["Np", "2g", 0, 0.5, 0.3587], ["O", "1c", 0.5, 0.5, 0.5], ["O", "1d", 0, 0, 0.5], ["Se", "2g", 0, 0.5, 0.8293]]}}, "values": {"formation_energy_eV_per_atom": -2.195, "energy_above_hull_meV_per_atom": 70, "cohesive_energy_eV_per_atom": 5.31, "band_gap_eV": 1.04, "gap_is_direct": false, "least_direct_gap_eV": 1.12, "density_g_per_cm3": 8.82, "volume_Å3_per_atom": 17.29, "magnetic_order": "antiferromagnetic", "kind_of_order_is_decided_in_this_method": true, "net_moment_μB_per_formula_unit": 0.0, "formation_energy_with_spin_orbit_eV_per_atom": -2.182, "band_gap_with_spin_orbit_eV": 1.25, "dimensions_of_bonding": 3, "is_polar": false, "nearest_neighbours_Å": {"Np–O": 2.35, "Cu–Se": 2.5, "Li–Se": 2.5}, "neighbours": {"Li": "4 Se at 2.50 Å and 4 Cu at 2.81 Å [LiSe₄ tetrahedron, angles 105 to 112°]", "Cu": "4 Se at 2.50 Å and 4 Li at 2.81 Å [CuSe₄ tetrahedron, angles 105 to 112°]", "Np": "4 O at 2.35 Å and 4 Se at 3.24 Å", "O1": "4 Np at 2.35 Å", "O2": "4 Np at 2.35 Å", "Se": "2 Li at 2.50 Å, 2 Cu at 2.50 Å and 4 Np at 3.24 Å"}, "shortest_distances_of_other_pairs_Å": {"Li–Np": 3.71, "Cu–Np": 3.71, "Np–Np": 3.76, "Li–Li": 3.97, "Cu–Cu": 3.97}, "lowest_mixture_of_other_formulas": [{"formula": "NpO2", "space_group": "Fm-3m", "share_of_atoms": 0.375, "formation_energy_eV_per_atom": -3.689, "structure_is_from": "the Materials Project"}, {"formula": "Np2Se3", "space_group": "Pnma", "share_of_atoms": 0.312, "formation_energy_eV_per_atom": -1.964, "structure_is_by_analogy": true}, {"formula": "Li2Se", "space_group": "Fm-3m", "share_of_atoms": 0.188, "formation_energy_eV_per_atom": -1.429, "structure_is_from": "the Materials Project"}, {"formula": "Cu", "share_of_atoms": 0.125}], "energy_above_that_mixture_meV_per_atom": 70}, "notes_on_the_results": {"notes": ["Through its 4 Se, Li shares edges with 4 Cu and 4 Np, and corners with 4 Li (Li–Se–Li 105°) and 8 Np. Through its 4 Se, Cu shares edges with 4 Li and 4 Np, and corners with 4 Cu (Cu–Se–Cu 105°) and 8 Np. Through its 4 O and 4 Se, Np shares faces with 4 Np, edges with 2 Li, 2 Cu and 4 Np, and corners with 4 Li, 4 Cu and 4 Np.", "The formation energy is relative to bcc Li, fcc Cu, α-Np, O₂ molecules and trigonal Se.", "Its gap is called direct or indirect in the zone of the magnetic cell, which is twice as large as the crystal's primitive cell and folds its bands. r²SCAN puts the filled 5f levels of neptunium too high and the empty ones too low, so the real gap may be much wider than r²SCAN's."]}, "run_times": {"relaxation_and_ground_state": ["The learned potential PET-OMat, first guess at the structure, which DFT may not use (8 atoms): 9 s on 4 vCPUs (Intel Xeon).", "r²SCAN single point, 11 runs (spin-polarised): from 26 s (8 atoms, 100 k-points, light settings) to 3.5 min (8 atoms, 512 k-points) on 4 vCPUs (Intel Xeon), summing to 14 min.", "r²SCAN single point, 3 runs (spin-polarised): from 40 s to 3.0 min (both of those: 32 atoms, 32 k-points, light settings) on 16 vCPUs, summing to 4.8 min.", "r²SCAN relaxation (8 atoms, 144 k-points, spin-polarised, 7 steps): 3.0 min on 4 vCPUs (Intel Xeon).", "r²SCAN relaxation (16 atoms, 150 k-points, spin-polarised, 5 steps): 5.0 min on 16 vCPUs (Intel Xeon).", "r²SCAN single point with band energies, 2 runs (16 atoms, 150 k-points, spin-polarised): 64 s (bands at 8 k-points) and 2.3 min (bands at 50 k-points) on 16 vCPUs.", "r²SCAN single point with band energies (16 atoms, 24 k-points, bands at 13 k-points, spin-polarised): 3.2 min on 4 vCPUs (Intel Xeon).", "r²SCAN+SOC single point with band energies, 2 runs (16 atoms, 24 k-points): 7.3 min (bands at 13 k-points) and 7.5 min (with a search for the band edges over many further k-points) on 16 vCPUs.", "Together these used 8.8 vCPU-hours."]}}